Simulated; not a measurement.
{"formula": "CaIr2Ga9", "space_group": "P6/mmm", "property": "orbital make-up of the electronic states", "method": {"name": "r²SCAN, with Löwdin's projections of the states", "program": "our DFT code", "known_error": "In our tests on 61 crystals, our DFT code and VASP agreed within 0.05 eV on a centre and 1 point on a share nine times in ten, but another choice of orbitals often changes a share by 10 to 60% of itself, and typically moves a centre by 0.1 eV, or by 0.3 for an early metal's d and 0.7 for a metal's p."}, "notes": ["Our DFT code projects the states on free atoms' orbitals, made orthogonal by Löwdin's method, and our own script averages over energy, so counts and shares are approximate.", "A shell's centre is the mean energy of the middle 80% of its filled states, over all its element's atoms, and its marks are the means around their 10% and 90% points. Its count includes its share of the bonds, so a formally empty shell has one too.", "Energies are from the Fermi level, and states are counted down to −12 eV, or −17 for Ga 4s and Ga 4p. A shell may have gaps between its marks, so its centre is a mean and needn't be a level. Weight in a distant band can pull a mark far out, and the centre too.", "Densities of states are of both spins, and are converged to about 5%, except beside narrow peaks and in dips. Those at the Fermi level are averaged over about 0.1 eV, so beside a steep edge they take in its tail.", "The rest of the states lies in shells that aren't named, such as most elements' outer s, or in no orbital, as between the atoms. Most metals' empty p shells aren't projected on, so their neighbours' counts and shares take in part of that weight.", "The empty d shell of Ca is projected on for the shares, and not for the counts.", "The d shell of Ca is wide enough to take in part of the neighbours' states, so its weight at the Fermi level can be too high.", "These states are calculated without spin–orbit coupling, which would split Ir 5d."], "values": {"filled_shells": {"Ir 5d": {"electrons_per_atom": 8.0, "centre_eV": -4.02, "lower_mark_eV": -6.2, "upper_mark_eV": -1.9}, "Ga 4s": {"electrons_per_atom": 1.1, "centre_eV": -6.97, "lower_mark_eV": -10.5, "upper_mark_eV": -3.0}, "Ga 4p": {"electrons_per_atom": 2.1, "centre_eV": -4.2, "lower_mark_eV": -9.1, "upper_mark_eV": -1.1}}, "states_at_the_fermi_level_per_eV_per_atom": 0.15, "mean_states_per_eV_per_atom_in_ranges_from_the_fermi_level": {"−1.5 to 0 eV": 0.26, "−0.3 to 0 eV": 0.14, "0 to 0.3 eV": 0.23, "0 to 1.5 eV": 0.39}, "shares_at_the_fermi_level_percent": {"Ga 4p": 60, "Ir 5d": 14, "Ga 4s": 11, "Ca 3d": 9, "the rest": 5}, "states_at_the_fermi_level_per_eV_per_atom_of_its_element": {"Ca 3d": 0.16, "Ir 5d": 0.13, "Ga 4s": 0.021, "Ga 4p": 0.12}}, "structure": {"cell": {"a": 8.129, "c": 3.835}, "sites": [["Ca", "1a", 0, 0, 0], ["Ir", "2c", "1/3", "2/3", 0], ["Ga", "3f", 0.5, 0, 0], ["Ga", "6m", 0.1997, 0.3994, 0.5]], "relaxed_in": "r²SCAN", "starting_structure": "a calculated one from the Alexandria database"}, "ground_state": {"method": "r²SCAN", "program": "our DFT code", "energy_above_hull_meV_per_atom": 53, "magnetic_order": "none"}, "notes_on_the_results": {"notes": ["Within 1.5 eV of the Fermi level the density of states, per eV and atom and averaged over about 0.1 eV, is highest (0.63) at the upper end of that range. Within 1.5 eV of the Fermi level it is lowest (0.14) at −0.10 eV."]}, "run_times": {"this_property": ["Our DFT code, r²SCAN single point with density of states, 2 runs (12 atoms, 225 k-points, 1,700-point k-mesh for the density of states): 30 to 31 s each on 16 vCPUs (Intel Xeon).", "Of these, the runs added for the analysis of the shells (methods run: r²SCAN) used 8.0 vCPU-minutes.", "Of these, the runs added for the analysis of the Fermi level (methods run: r²SCAN) used 8.3 vCPU-minutes.", "A calculation may also rest on runs that weren't added for it."]}}